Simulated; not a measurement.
{"formula": "LaMg2AuSn", "space_group": "I4mm", "property": "optical response and colour of a metal", "method": {"name": "r²SCAN", "program": "dft", "known_error": "In our tests on 21 metals, its reflectance near 633 nm missed the measured one by 4 percentage points in the median, but by 19 to 28 in copper, TiN and AuAl₂, and in an earlier test by 38 in VN."}, "notes": ["The spectrum is that of independent particles, without local fields or spin–orbit coupling. The free electrons' damping isn't calculated, but taken as 0.1 eV. The transitions between bands are smeared by 0.1 eV, and their lifetimes, which would smooth peaks and dips, are left out.", "A reflectance is a flat surface's at normal incidence, and the colour is that of its mirror reflection in daylight. They and ε are means over polarisations. The film is free-standing and has that mean ε, and the sunlight is AM1.5G. The sphere is far smaller than the wavelength, and a value for a range is a mean over photon energy.", "r²SCAN puts the filled d bands of Au too high, so any transitions from them begin too low, in a true metal by some tenths of an eV. r²SCAN misplaces the f levels of La, so the transitions from or to them are unreliable.", "The lowest plasmon is taken as the first energy at which ε₁ rises through zero with an ε₂ under 2, or under 5 if that zero is sharp. The strongest peak of energy loss can lie far higher. Over 8 eV ε₁ often grazes zero, so the plasmon can be many eV wide, and another zero could have counted. Its energy hasn't been tested against measurement."], "structure": {"cell": {"a": 4.488, "c": 12.33}, "sites": [["La", "2a", 0, 0, 0], ["Mg", "4b", 0, 0.5, 0.2502], ["Au", "2a", 0, 0, 0.373], ["Sn", "2a", 0, 0, 0.5947]], "relaxed_in": "r²SCAN", "starting_structure": "a calculated one from the Open Quantum Materials Database"}, "values": {"unscreened_plasma_energy_of_free_electrons_eV": 3.5, "least_unscreened_plasma_energy_over_polarisations_eV": 2.76, "polarisation_of_plasmon_and_onset": "across c", "lowest_plasmon_eV": 11.19, "interband_onset_eV": null, "reflectance_percent": {"450 nm": 55, "550 nm": 52, "633 nm": 61, "650 nm": 62}, "permittivity_at_633_nm": {"ε1": -7.4, "ε2": 19}, "interband_ε2": {"0.5 eV": 23, "0.75 eV": 39, "1 eV": 25, "1.25 eV": 27, "1.5 eV": 33, "2 eV": 17, "3 eV": 11, "5 eV": 7.6}, "plasmonic_quality_−ε1/ε2_at_633_nm": 0.4, "colour_CIELAB": {"L*": 79, "a*": 4, "b*": 0, "C*": 4}, "sunlight_absorbed_by_an_opaque_piece_percent": 43, "daylight_through_a_10_nm_film_percent": 27, "width_of_hyperbolic_range_eV": 0.0, "absorption_of_a_small_sphere_in_water_um2_per_um3": {"400 to 700 nm": 19, "700 to 1350 nm": 4.5}, "mean_interband_ε2_from_800_to_2500_nm": 29}, "ground_state": {"method": "r²SCAN", "program": "dft", "energy_above_hull_meV_per_atom": 0, "magnetic_order": "none"}, "notes_on_the_results": {"notes": ["The free electrons' plasma energy is 3.50 eV (3.8 across c and 2.8 along c). The plasmon is given for light polarised across c, where the crystal conducts best. That polarisation's ε₁ first rises through zero at 0.76 eV, but with an ε₂ of 29 that is too damped to count as a plasmon. The lowest zero that is sharp, or has little loss, is the plasmon at 11.19 eV.", "Up to 8 eV, the mean ε₂ of the transitions between bands has local peaks of 39 at 0.8 eV and 33 at 1.5 eV. For light polarised across c, the ε₂ of the transitions between bands is already over 1 at 0.3 eV, the lowest energy that is looked at, so no onset is given. A clear window, in which it stays under 1 just above the plasmon, is looked for only where the plasmon lies under 5 eV.", "At 633 nm, by axis, ε is −4.5 + 17i across c and −13 + 22i along c. Depending on the polarisation, it reflects 57% across c and 68% along c, a contrast of 12 points by the unrounded values.", "The absorption of a small sphere of it in water has no strong, clear peak between 0.5 and 5 eV, but rises to 67 μm² per μm³ by 5 eV. The sphere's plasmon needs ε₁ near −3.5 and a small ε₂.", "From 0.43 eV to 0.76 eV, ε₁ is negative for one polarisation and positive for another, and that is the widest of several such stretches. But to count as hyperbolic it has to be larger in size than ε₂ in both, and no such range is 0.05 eV wide. Within that stretch it comes nearest at 0.51 eV, where ε is −21 + 33i across c and 19 + 29i along c."]}, "run_times": {"this_property": ["r²SCAN single point with independent-particle optics (5 atoms, 512 k-points, 80 bands, k·p interpolation between the k-points): 64 s on 4 vCPUs (AMD EPYC)."]}}